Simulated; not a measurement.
{"formula": "MnSb2O6Te", "space_group": "C2/c", "property": "electric field gradients and quadrupole couplings", "method": {"name": "r²SCAN+U (U = 1.7 eV on Mn)", "program": "dft", "known_error": "In our tests on 74 crystals, none a known magnet or with a U, 83 quadrupole couplings lay typically 10% from the measured ones, but small ones can be far off, and in four salts with nearly degenerate d orbitals Fe's Mössbauer splittings were mostly 1.6 to 3 times too large."}, "notes": ["The gradients are for atoms at rest. Vzz is the tensor's principal value of largest size. A coupling is the size of eQVzz/h, for the isotope's tabulated quadrupole moment Q (Stone, IAEA, INDC(NDS)-0833, 2021). A site's number counts its element's sites in the structure's order.", "Spin–orbit coupling is left out, which can move the gradients at and beside Sb and Te. In our tests it moved some heavy elements' by next to nothing, and Bi's in Bi₂Se₃ by over half.", "The gradients are those of the magnetic state, whose order, uneven filling of the orbitals or slight distortion can give a site a gradient or an asymmetry that the structure's symmetry forbids. Where it makes a site's atoms differ, the largest is given. An NQR line leaves out the hyperfine field of that order, which would split it.", "The remaining notes are on the crystal's structure and ground state.", "In our tests on oxides, the gap in r²SCAN with a U missed measured ones by 0.5 eV on average, and was about as often too wide as too narrow.", "r²SCAN+U can choose the wrong magnetic order, or give one to a crystal that really has none."], "caution": "Some of these results are doubtful; see the notes after them.", "values": {"sites": {"Mn": {"Vzz_1e21_V_per_m2": 10.8, "asymmetry": 0.86, "isotope": "55Mn", "quadrupole_coupling_size_MHz": 85.9, "highest_NQR_line_MHz": 23.3}, "Sb": {"Vzz_1e21_V_per_m2": -35.3, "asymmetry": 0.1, "Vzz_axis": "at 29° to its shortest bond (to O)", "isotope": "121Sb", "quadrupole_coupling_size_MHz": 464, "highest_NQR_line_MHz": 139}, "O1": {"Vzz_1e21_V_per_m2": -4.21, "asymmetry": 0.62, "isotope": "17O", "quadrupole_coupling_size_MHz": 2.61, "highest_NQR_line_MHz": 0.734}, "O2": {"Vzz_1e21_V_per_m2": 11.3, "asymmetry": 0.1, "isotope": "17O", "quadrupole_coupling_size_MHz": 6.97, "highest_NQR_line_MHz": 2.09}, "O3": {"Vzz_1e21_V_per_m2": 7.14, "asymmetry": 0.63, "isotope": "17O", "quadrupole_coupling_size_MHz": 4.42, "highest_NQR_line_MHz": 1.24}, "Te": {"Vzz_1e21_V_per_m2": -54.2, "asymmetry": 0.65}}}, "structure": {"cell": {"a": 9.243, "b": 5.922, "c": 11.147, "beta": 101.34}, "sites": [["Mn", "4c", 0.25, 0.25, 0], ["Sb", "8f", 0.12, 0.2226, 0.5814], ["O", "8f", 0.0576, 0.1506, 0.0741], ["O", "8f", 0.1555, 0.0098, 0.8052], ["O", "8f", 0.1937, 0.4263, 0.4448], ["Te", "4e", 0, 0.1949, 0.25]], "relaxed_in": "r²SCAN+U (U = 1.7 eV on Mn)", "starting_structure": "a calculated one from the Open Quantum Materials Database"}, "ground_state": {"method": "r²SCAN+U", "program": "dft", "energy_above_hull_meV_per_atom": 194, "magnetic_order": "antiferromagnetic"}, "notes_on_the_results": {"notes": ["Among the atoms of Sb, Vzz lies along 2 different directions.", "By Löwdin's projections, Sb's p orbital along the axis of Vzz holds 0.80 electrons, and the two across it 0.54 each on average. These counts move charge from anions to cations, so they compare only between sites with like neighbours, and to about 0.03 electron. In our tests such counts followed large changes of a gradient, but not always those of about 10%.", "Where the asymmetry is near 1, Vzz's sign and axis say little.", "The remaining notes are on the crystal's structure and ground state.", "The crystal's relaxation moved far from the starting structure."]}, "run_times": {"this_property": ["r²SCAN+U single point with electric field gradients (40 atoms, 72 k-points, spin-polarised): 78 s on 16 vCPUs (AMD EPYC).", "r²SCAN+U single point (40 atoms, 72 k-points, spin-polarised): 87 s on 16 vCPUs (AMD EPYC).", "Together these used 44 vCPU-minutes."]}}